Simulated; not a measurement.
{"formula": "GaNb4S8", "space_group": "F-43m", "property": "relaxed structure and ground state", "method": {"name": "rev-vdW-DF2", "program": "VASP 6.6.1", "in_general": "The crystal is relaxed with density functional theory in VASP, a plane-wave PAW code, using rev-vdW-DF2, a nonlocal van der Waals functional, with spin. DFT starts from a learned potential's guess (PET-MAD or PET-OMat) where that lies near the starting structure, and from the starting structure too where the guess goes far. A few collinear magnetic orders are tried wherever a moment survives, and the relaxation keeps the starting symmetry unless such an order lowers it. All this is at 0 K, for perfectly ordered crystals, without zero-point energy, spin–orbit coupling or a Hubbard U. VASP gives the energies, forces and stresses, and our own optimiser moves the atoms and the cell, with the stress corrected for the finite cutoff."}, "structure": {"cell": {"a": 9.993}, "sites": [["Ga", "4a", 0, 0, 0], ["Nb", "16e", 0.3946, 0.3946, 0.3946], ["S", "16e", 0.1335, 0.1335, 0.1335], ["S", "16e", 0.6333, 0.6333, 0.6333]], "relaxed_in": "rev-vdW-DF2", "starting_structure": "a measured one from the Crystallography Open Database", "before_relaxation": {"space_group": "F-43m", "cell": {"a": 9.985}, "sites": [["Ga", "4a", 0, 0, 0], ["Nb", "16e", 0.3946, 0.3946, 0.3946], ["S", "16e", 0.1329, 0.1329, 0.1329], ["S", "16e", 0.6328, 0.6328, 0.6328]]}}, "values": {"volume_Å3_per_atom": 19.19, "density_g_per_cm3": 4.64, "formation_energy_eV_per_atom": -1.108, "band_gap_eV": 0.0, "magnetic_order": "none"}, "measured": ["Measured at 293 K: a = 9.985 Å (Pocha et al., Journal of the American Chemical Society, 2005; COD 4100183). The relaxed volume is 0.2% larger. In the measured cell, the relaxed fractional coordinates put every atom within 0.01 Å of its measured place."], "notes_on_the_results": {"notes": ["Relaxed GaNb₄S₈: space group F-43m, 13 atoms in the primitive cell, 19.19 Å³ per atom, 4.64 g/cm³", "Neighbours: Ga has 4 S at 2.31 Å [GaS₄ tetrahedron]. Nb has 6 S (3 at 2.42 and 3 at 2.64 Å) and 3 Nb at 2.98 Å [NbS₆ octahedron, angles 77 to 102°]. S1 has 1 Ga at 2.31 Å and 3 Nb at 2.64 Å. S2 has 3 Nb at 2.42 Å.", "Formation energy: −1.108 eV per atom, from α-Ga (space group Cmce), bcc Nb (space group Im-3m) and orthorhombic S₈ (space group Fddd).", "Magnetism: no moments. No lower state came from starting with parallel spins.", "Band gap (rev-vdW-DF2): none, so it is a metal. The density of states at the Fermi level, averaged over about 0.1 eV, is 0.49 per eV per atom."]}, "run_times": {"this_calculation": ["VASP, rev-vdW-DF2 single point, 4 runs (13 atoms): from 52 s (3×3×3 k-mesh, spin-polarised, light settings) to 3.7 min (5×5×5 k-mesh, spin-polarised, light settings) on 16 vCPUs, summing to 7.8 min.", "The learned potential PET-OMat, finite-difference Hessian to precondition DFT's relaxation (13 atoms): 8 s on 4 vCPUs (Intel Xeon).", "VASP, rev-vdW-DF2 relaxation (13 atoms, 5×5×5 k-mesh, 3 steps): 3.4 min on 16 vCPUs (AMD EPYC).", "VASP, rev-vdW-DF2 single point with band energies (13 atoms, 6×6×6 k-mesh, bands at 32 k-points): 2.4 min on 16 vCPUs (AMD EPYC).", "Together these used 3.6 vCPU-hours."]}}